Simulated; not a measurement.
{"formula": "AgGeF5", "space_group": "C2/c", "property": "relaxed structure and formation energy", "method": {"name": "r²SCAN", "program": "dft", "known_error": "On oxides and halides in our tests, it missed measured formation enthalpies by 0.07 eV per atom and volumes by 1% on average. Its competing phases and elements may have used any of our builds. Put on one zero, their energies agreed within 0.13 meV per atom in nine of ten, but about one magnetic run in fifty ended in another state."}, "notes": ["The hull is built from a list of measured and predicted phases of these elements, in the same method. Most of those were relaxed by a learned potential and then loosely by DFT, which in a few left the potential's cell as it was.", "In our tests the cohesive energies of 22 transition metals missed by 0.4 eV per atom on average, and a compound carries its elements' errors in proportion.", "A label such as F1 counts that element's sites, in the structure's order.", "The formation energy is relative to fcc Ag, diamond Ge and F₂ molecules.", "r²SCAN puts Cu's and Ag's filled d levels too high, so such a compound's gap is typically 1 to 2 eV too narrow, and can close."], "structure": {"cell": {"a": 8.725, "b": 6.574, "c": 7.499, "beta": 112.76}, "sites": [["Ag", "4e", 0, 0.478, 0.25], ["Ge", "4a", 0, 0, 0], ["F", "4e", 0, 0.05, 0.25], ["F", "8f", 0.0641, 0.2564, 0.9979], ["F", "8f", 0.2082, 0.0794, 0.6059]], "relaxed_in": "r²SCAN", "before_relaxation": {"source": "a calculated one from the Alexandria database", "space_group": "C2/c", "cell": {"a": 9.005, "b": 6.787, "c": 7.712, "beta": 113.34}, "sites": [["Ag", "4e", 0, 0.4811, 0.25], ["Ge", "4a", 0, 0, 0], ["F", "4e", 0, 0.0351, 0.25], ["F", "8f", 0.0434, 0.2601, 0.9985], ["F", "8f", 0.211, 0.0542, 0.6032]]}}, "values": {"formation_energy_eV_per_atom": -2.233, "energy_above_hull_meV_per_atom": 18, "cohesive_energy_eV_per_atom": 3.82, "band_gap_eV": 2.57, "gap_is_direct": false, "least_direct_gap_eV": 2.6, "density_g_per_cm3": 4.61, "volume_Å3_per_atom": 14.17, "magnetic_order": "none", "dimensions_of_bonding": 3, "is_polar": false, "nearest_neighbours_Å": {"Ge–F": 1.76, "Ag–F": 2.38}, "neighbours": {"Ag": "7 F at 2.38 to 2.81 Å", "Ge": "6 F (2 at 1.76, 2 at 1.78 and 2 at 1.90 Å) [GeF₆ octahedron]", "F1": "2 Ge at 1.90 Å (160° apart) and 1 Ag at 2.81 Å", "F2": "1 Ge at 1.78 Å and 2 Ag at 2.45 and 2.61 Å", "F3": "1 Ge at 1.76 Å and 1 Ag at 2.38 Å (Ge–F–Ag 154°)"}, "shortest_distances_of_other_pairs_Å": {"Ag–Ge": 3.66, "Ge–Ge": 3.75, "Ag–Ag": 3.76}, "lowest_mixture_of_other_formulas": [{"formula": "Ag2GeF6", "space_group": "P2_1/c", "share_of_atoms": 0.643, "formation_energy_eV_per_atom": -2.054, "structure_is_from": "Alexandria"}, {"formula": "GeF4", "space_group": "Cmce", "share_of_atoms": 0.357, "formation_energy_eV_per_atom": -2.532, "structure_is_from": "our own calculations"}], "energy_above_that_mixture_meV_per_atom": -8}, "notes_on_the_results": {"notes": ["DFT reaches this structure both by itself and after a learned potential has taken the relaxation's first steps. No distortion of lower symmetry was looked for, except any that an order of spins or orbitals brings, so the crystal may be unstable against one.", "Through its 7 F, Ag shares edges with 2 Ag and 2 Ge, and corners with 4 Ge. Through its 6 F, Ge shares edges with 2 Ag, and corners with 4 Ag and 2 Ge (Ge–F–Ge 160°).", "The crystal lies 18 meV per atom above another structure of this formula, one from Alexandria in space group C2/c too but with its atoms arranged differently. That structure has a formation energy of −2.251 eV per atom and 14.9 Å³ per atom, and is listed with 14 atoms in its primitive cell. On its own mesh of k-points, that structure's gap is 2.8 eV in r²SCAN.", "The GeF₄ in the mixture lies 4 meV per atom below a measured form, which is in space group I-43m (COD 1530188).", "No moments survive from a start with parallel spins.", "The band gap is indirect, from the zone-boundary point k = (0.5, 0.5, 0) to Γ. The least direct gap lies at Γ. Here k is in the reciprocal axes of the conventional cell."]}, "run_times": {"relaxation_and_ground_state": ["The learned potential PET-MAD, first guess at the structure, which DFT may not use (14 atoms): 11 s on 4 vCPUs (AMD EPYC).", "r²SCAN single point, 3 runs (14 atoms): from 11 s (48 k-points, spin-polarised) to 19 s (196 k-points) on 4 vCPUs (AMD EPYC), summing to 41 s.", "r²SCAN relaxation, 2 runs (14 atoms): 14 s (32 k-points, 7 steps) and 16 s (48 k-points, 6 steps) on 4 vCPUs (AMD EPYC).", "r²SCAN single point with band energies (14 atoms, 48 k-points, bands at 104 k-points): 9 s on 16 vCPUs (AMD EPYC).", "r²SCAN single point with band energies (14 atoms, 48 k-points, bands at 22 k-points): 11 s on 4 vCPUs (AMD EPYC).", "Together these used 8.6 vCPU-minutes."]}}